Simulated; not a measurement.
{"formula": "Cr2GeC", "space_group": "P6_3/mmc", "property": "surface energy and work function", "of": {"face": "(1 0 -1 1)", "terminations": ["Ge, with Cr at 0.43 Å and C at 1.07 Å beneath it as cut", "Cr, with C at 1.07 Å beneath it as cut"]}, "method": {"name": "r²SCAN on a slab", "program": "dft", "known_error": "In our r²SCAN tests on four faces of Fe and Ni, work functions were 0.25 to 1.0 eV too low, and Fe's mean surface energy matched measurement; other magnets' are untested."}, "notes": ["The slab was started in the crystal's magnetic order, and no other was tried at the face.", "The surface stress is rough: in our test on one face of a metal, it went from 0.8 to 1.9 N/m with the mesh and the thickness.", "The moments are sizes, for each element's outermost atoms, however deep those lie. Each is within a sphere whose radius is about 0.4 of its atom's shortest bond, so a change in that bond at the face changes the value by that alone.", "The cut isn't flat, but goes round some atoms.", "The cut breaks 32.2 Cr–Cr (2.69 to 3.02 Å), 13.4 Cr–Ge (2.64 Å) and 10.7 Cr–C (2.02 Å) bonds per nm², for the two new faces together.", "The slab's two sides differ, so its energy and stress are their means, and any pair of numbers is in the order of the terminations.", "The slab is bare and stoichiometric. A learned potential (PET-OMat) chose its cut and starting positions, from which r²SCAN relaxed it, with its middle held. A reconstruction may have been missed, and no other thickness was tried.", "The remaining notes are on the crystal's structure and ground state.", "r²SCAN can give a metal moments that are too large, or that the real one lacks, and can choose the wrong order."], "structure": {"cell": {"a": 3.024, "c": 12.039}, "sites": [["Cr", "4f", "1/3", "2/3", 0.585], ["Ge", "2c", "1/3", "2/3", 0.25], ["C", "2a", 0, 0, 0]], "relaxed_in": "r²SCAN", "starting_structure": "a calculated one from the Materials Project", "slab": {"atoms": 40, "thickness_A": 12.8, "surface_cell": {"a": 3.02, "b": 12.41, "gamma": 83.0}}}, "values": {"mean_surface_energy_J_per_m2": 1.71, "work_function_eV": [4.36, 4.41], "mean_tensile_surface_stress_averaged_over_directions_N_per_m": 2.6, "outer_atoms_move_out_from_slab_middle_A": [{"Ge": -0.2}, {"Cr": -0.27}], "moment_within_spheres_of_topmost_atoms_μB": [{"Cr": 2.44}, {"Cr": 2.57}], "their_moment_within_spheres_in_the_crystal_μB": [{"Cr": 1.94}, {"Cr": 1.94}]}, "ground_state": {"method": "r²SCAN", "program": "dft", "energy_above_hull_meV_per_atom": 0, "magnetic_order": "antiferromagnetic"}, "run_times": {"this_property": ["The learned potential PET-OMat, first guess at the structure, which DFT may not use (8 atoms): 9 s on 4 vCPUs (AMD EPYC).", "The learned potential PET-OMat, screening and relaxations of candidate slabs, 3 runs (at most 96 atoms): from 34 s (1 face) to 4.0 min (13 faces) on 16 vCPUs, summing to 5.6 min.", "r²SCAN relaxation in a fixed cell, 5 runs (spin-polarised, cell with vacuum): from 18 s (8 atoms, 144 k-points, 6 steps) to 5.7 min (40 atoms, 36 k-points, 7 steps) on 16 vCPUs, summing to 9.8 min.", "r²SCAN single point, 7 runs (spin-polarised): from 16 s (8 atoms, 1,944 k-points) to 4.7 min (40 atoms, 90 k-points, cell with vacuum) on 16 vCPUs (AMD EPYC), summing to 12 min.", "r²SCAN single point, 2 runs (8 atoms, 324 k-points, spin-polarised, cell with vacuum): 42 to 45 s each on 4 vCPUs (AMD EPYC).", "Together these used 7.3 vCPU-hours.", "These runs were for 5 cuts of its faces together."]}}